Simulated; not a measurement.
{"formula": "Sc2Pd4GaAl", "space_group": "P-3m1", "property": "electric field gradients and quadrupole couplings", "method": {"name": "r²SCAN", "program": "our DFT code", "known_error": "In our tests on 74 crystals, 83 quadrupole couplings of various elements lay typically 10% from the measured ones, and within 25% four times in five, though small ones can be far off."}, "notes": ["The gradients are for atoms at rest. Vzz is the tensor's principal value of largest size. A coupling is the size of eQVzz/h, for the isotope's tabulated quadrupole moment Q (Stone, IAEA, INDC(NDS)-0833, 2021). A site's number counts its element's sites in the structure's order."], "caution": "Some of these results are doubtful; see the notes after them.", "structure": {"cell": {"a": 4.266, "c": 8.62}, "sites": [["Sc", "2d", "1/3", "2/3", 0.2489], ["Pd", "2d", "1/3", "2/3", 0.5846], ["Pd", "2d", "1/3", "2/3", 0.9139], ["Ga", "1a", 0, 0, 0], ["Al", "1b", 0, 0, 0.5]], "relaxed_in": "r²SCAN", "starting_structure": "a calculated one from the Open Quantum Materials Database"}, "values": {"sites": {"Sc": {"Vzz_1e21_V_per_m2": -2.37, "asymmetry": 0.0, "isotope": "45Sc", "quadrupole_coupling_size_MHz": 12.6, "highest_NQR_line_MHz": 2.7}, "Pd1": {"Vzz_1e21_V_per_m2": -4.47, "asymmetry": 0.0, "isotope": "105Pd", "quadrupole_coupling_size_MHz": 71.4, "highest_NQR_line_MHz": 21.4}, "Pd2": {"Vzz_1e21_V_per_m2": -4.21, "asymmetry": 0.0, "isotope": "105Pd", "quadrupole_coupling_size_MHz": 67.3, "highest_NQR_line_MHz": 20.2}, "Ga": {"Vzz_1e21_V_per_m2": 9.76, "asymmetry": 0.0, "isotope": "69Ga", "quadrupole_coupling_size_MHz": 40.3, "highest_NQR_line_MHz": 20.2}, "Al": {"Vzz_1e21_V_per_m2": 3.42, "asymmetry": 0.0, "Vzz_axis": "along c", "isotope": "27Al", "quadrupole_coupling_size_MHz": 12.1, "highest_NQR_line_MHz": 3.64}}}, "ground_state": {"method": "r²SCAN", "program": "our DFT code", "energy_above_hull_meV_per_atom": 31, "magnetic_order": "none"}, "notes_on_the_results": {"notes": ["By Löwdin's projections, Al's p orbital along the axis of Vzz holds 0.69 electrons, and the two across it 0.84 each on average. These counts move charge from anions to cations, so they compare only between sites with like neighbours, and to about 0.03 electron. In our tests an imbalance of under 0.2 electron followed the gradient poorly.", "The gradient at Pd1 and Pd2 is what is left of large parts that cancel. In our repeats of gradients over 0.3 × 10²¹ V/m² that passed our other checks, our DFT code's and VASP's sizes differed by over a quarter at 3 of 36 sites of Pd and 12 of 55 of Pt.", "At Sc, Pd1, Pd2 and Ga, a coarser mesh of k-points may change the gradient by up to a quarter, or by 0.04 × 10²¹ V/m² where it is small."]}, "run_times": {"this_property": ["Our DFT code, r²SCAN single point with electric field gradients, 2 runs (8 atoms): 9 s (1,800 k-points) and 19 s (3,630 k-points) on 16 vCPUs.", "Our DFT code, r²SCAN single point (8 atoms, 882 k-points): 20 s on 4 vCPUs (AMD EPYC).", "Together these used 8.8 vCPU-minutes."]}}